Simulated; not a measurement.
{"material": "amorphous Ti₀.₆Tb₀.₄O₁.₈ on 4H-SiC", "family": "amorphous insulators on GaN and silicon carbide", "design": {"channel": "4H-SiC", "host": "Ti", "guest": "Tb", "share": 0.4, "nitrogen": 0}, "what": "one cell of amorphous Ti₀.₆Tb₀.₄O₁.₈", "formula": "Tb14Ti21O63", "method": "Quenched from the melt with the learned potential PET-MAD, which also gave the vibrations, and relaxed with its cell in r²SCAN (our DFT code). The gap with vibrations is from one snapshot, so its difference from the gap at rest is noisy. A gap is at Γ. It passes over one filled level for every 20 anions, and up to as many empty ones that are spread over fewer than ten atoms. The optical permittivity is from r²SCAN in VASP.", "check_against_measurements": {"summary": "Barriers for holes were compared with 18 photoemission values from three groups, mostly of simple oxides on GaN. A change of insulator within one group's values was 0.63 eV off, against 1.03 eV for predicting no change, but among the metal oxides alone it was hardly better than predicting no change. Barriers for electrons failed the same check (1.6 eV off, no better than no change), and oxynitrides, the interface's own dipole and the other properties are unchecked.", "properties": {"barrier for holes": {"bar": "missed, with an error in a change of 0.63 eV, where 0.5 was allowed and predicting no change gives 1.03", "least_change_taken_as_resolved": "0.65 eV"}}, "failed": {"barrier for electrons": "an error in a change of 1.63 eV, against a bar of 0.50 and 1.60 for predicting no change"}}, "caveats": ["The learned potential treated Tb as Y. DFT has Tb with its 4f shell in the core, so the edges leave out any 4f levels.", "The hybrid's gaps of these glasses can miss those of real films by about 2 eV either way. Silica's is 9.9 eV against a measured 8.9 (Afanas'ev and Stesmans, 2000), and MgO's barriers on GaN are 2.3 eV for holes and 0.1 for electrons, against a measured 1.2 and 2.8 (Supardan and colleagues, 2019)."], "caution": "Some of these results are doubtful; see the notes after them.", "quench_ps": 14.7, "partly_crystallised": false, "density_g_cm3": 5.393, "optical_permittivity_zz": 4.36, "gap_ev": {"r2scan": 3.626, "hse06": 4.763, "dielectric_dependent_pbe0": 5.33, "dielectric_dependent_pbe0_with_vibrations": 5.156}, "cations": {"Tb": {"anions_around": 7.0, "median_bond_angstrom": 2.327}, "Ti": {"anions_around": 5.143, "median_bond_angstrom": 1.904}}, "largest_force_left_ev_angstrom": 0.038, "structure_from_learned_potential": {"lattice_angstrom": [[10.911, 0.0, 0.0], [0.0, 10.911, 0.0], [0.0, 0.0, 10.911]], "sites_fractional": [["Tb", 0.1677, 0.93, 0.2308], ["Tb", 0.6042, 0.6061, 0.3779], ["Tb", 0.8101, 0.4027, 0.1509], ["Ti", 0.8904, 0.6249, 0.5799], ["Ti", 0.3027, 0.7728, 0.8469], ["O", 0.5178, 0.967, 0.544], ["O", 0.6086, 0.9983, 0.2091], ["Tb", 0.7287, 0.8764, 0.5687], ["O", 0.3011, 0.9864, 0.373], ["O", 0.0665, 0.7614, 0.115], ["O", 0.4346, 0.5463, 0.7641], ["O", 0.8272, 0.4009, 0.9434], ["O", 0.6766, 0.6163, 0.8221], ["Tb", 0.458, 0.8964, 0.2974], ["O", 0.6055, 0.1291, 0.7207], ["O", 0.8388, 0.7343, 0.465], ["O", 0.6359, 0.3123, 0.0648], ["O", 0.4707, 0.5229, 0.0222], ["Ti", 0.2124, 0.0656, 0.7739], ["O", 0.572, 0.0858, 0.9635], ["Ti", 0.7371, 0.9094, 0.2824], ["O", 0.1898, 0.3651, 0.3517], ["Tb", 0.0018, 0.8602, 0.7459], ["O", 0.4884, 0.7093, 0.2184], ["Ti", 0.206, 0.0604, 0.4864], ["O", 0.6307, 0.8157, 0.3763], ["Ti", 0.9516, 0.4542, 0.8518], ["Ti", 0.733, 0.7727, 0.8617], ["O", 0.4183, 0.2404, 0.2053], ["O", 0.7425, 0.2264, 0.2467], ["O", 0.928, 0.2458, 0.5101], ["O", 0.1914, 0.8948, 0.8362], ["O", 0.3426, 0.1775, 0.507], ["O", 0.6492, 0.763, 0.0074], ["O", 0.3807, 0.09, 0.7334], ["Ti", 0.4917, 0.3762, 0.1124], ["Ti", 0.5059, 0.6856, 0.0579], ["O", 0.79, 0.998, 0.4094], ["O", 0.1844, 0.2273, 0.1274], ["O", 0.2155, 0.4794, 0.0895], ["Ti", 0.9567, 0.1384, 0.6621], ["O", 0.3011, 0.715, 0.6713], ["O", 0.0287, 0.0686, 0.8078], ["O", 0.5183, 0.4491, 0.265], ["Ti", 0.7002, 0.1264, 0.1199], ["Tb", 0.4112, 0.3317, 0.3897], ["Ti", 0.4376, 0.8165, 0.6031], ["Ti", 0.9274, 0.8831, 0.0802], ["O", 0.0466, 0.9993, 0.087], ["O", 0.842, 0.7954, 0.2007], ["Tb", 0.9433, 0.655, 0.303], ["O", 0.4347, 0.8676, 0.7771], ["O", 0.0079, 0.5161, 0.1675], ["O", 0.7194, 0.5353, 0.5597], ["O", 0.4611, 0.494, 0.5171], ["O", 0.0834, 0.0584, 0.3708], ["Ti", 0.4874, 0.1299, 0.5865], ["Ti", 0.1847, 0.7438, 0.5097], ["O", 0.9756, 0.2849, 0.1881], ["O", 0.9766, 0.6024, 0.9293], ["O", 0.3853, 0.7772, 0.9938], ["O", 0.3642, 0.775, 0.4577], ["O", 0.8338, 0.0149, 0.1702], ["O", 0.6652, 0.9034, 0.7829], ["Tb", 0.2963, 0.4409, 0.8916], ["Ti", 0.0994, 0.6114, 0.0401], ["Ti", 0.3284, 0.1595, 0.0791], ["O", 0.115, 0.7768, 0.3643], ["O", 0.0816, 0.3611, 0.8955], ["O", 0.2128, 0.6336, 0.9039], ["O", 0.5676, 0.7182, 0.6033], ["O", 0.3988, 0.2936, 0.9817], ["O", 0.1329, 0.1679, 0.6294], ["O", 0.2107, 0.5747, 0.4999], ["O", 0.0475, 0.7158, 0.6117], ["O", 0.8969, 0.9895, 0.6263], ["O", 0.8834, 0.8494, 0.9248], ["Ti", 0.5332, 0.013, 0.8216], ["Tb", 0.6878, 0.2572, 0.8701], ["Tb", 0.0911, 0.3982, 0.5412], ["Ti", 0.1253, 0.3772, 0.1991], ["O", 0.5751, 0.2435, 0.4986], ["O", 0.845, 0.2369, 0.736], ["O", 0.2442, 0.4207, 0.6827], ["O", 0.2296, 0.1322, 0.9191], ["O", 0.7636, 0.5492, 0.2728], ["O", 0.6312, 0.3878, 0.7278], ["Tb", 0.0257, 0.1786, 0.9889], ["Tb", 0.9099, 0.1458, 0.3316], ["O", 0.1891, 0.9313, 0.593], ["Tb", 0.7496, 0.3361, 0.5746], ["O", 0.8326, 0.7472, 0.7071], ["Ti", 0.5966, 0.5485, 0.6996], ["Ti", 0.3354, 0.5425, 0.6182], ["O", 0.8135, 0.1574, 0.9977], ["O", 0.9395, 0.4733, 0.6838], ["O", 0.9627, 0.5268, 0.4579], ["O", 0.3341, 0.0012, 0.1346]]}, "structure_after_r2scan": {"lattice_angstrom": [[11.09, -0.147, 0.062], [-0.147, 10.876, -0.075], [0.062, -0.075, 10.822]], "sites_fractional": [["Tb", 0.1717, 0.9245, 0.2216], ["Tb", 0.6146, 0.6049, 0.381], ["Tb", 0.8154, 0.3991, 0.1473], ["Ti", 0.8894, 0.6212, 0.5791], ["Ti", 0.3019, 0.7762, 0.8518], ["O", 0.516, 0.9636, 0.5379], ["O", 0.6104, 0.0022, 0.215], ["Tb", 0.7323, 0.8729, 0.5673], ["O", 0.2985, 0.9775, 0.3717], ["O", 0.0649, 0.7616, 0.1117], ["O", 0.4311, 0.5438, 0.7684], ["O", 0.8166, 0.4158, 0.9381], ["O", 0.6677, 0.6191, 0.8166], ["Tb", 0.4631, 0.8955, 0.3084], ["O", 0.6038, 0.1266, 0.7182], ["O", 0.8368, 0.7285, 0.4646], ["O", 0.6358, 0.3096, 0.0742], ["O", 0.4714, 0.5242, 0.0271], ["Ti", 0.2119, 0.0698, 0.7715], ["O", 0.5824, 0.0835, 0.9623], ["Ti", 0.7379, 0.9111, 0.2788], ["O", 0.1878, 0.365, 0.353], ["Tb", 0.0043, 0.8575, 0.7462], ["O", 0.4888, 0.7114, 0.2214], ["Ti", 0.2036, 0.0533, 0.4842], ["O", 0.636, 0.8149, 0.3762], ["Ti", 0.9458, 0.4605, 0.8501], ["Ti", 0.7305, 0.7726, 0.86], ["O", 0.4102, 0.2488, 0.2062], ["O", 0.7483, 0.2264, 0.2551], ["O", 0.933, 0.2417, 0.5109], ["O", 0.196, 0.9003, 0.839], ["O", 0.3425, 0.1702, 0.5055], ["O", 0.6469, 0.7659, 0.0079], ["O", 0.3805, 0.0831, 0.7327], ["Ti", 0.4951, 0.3789, 0.1167], ["Ti", 0.5031, 0.6892, 0.0598], ["O", 0.7951, 0.9975, 0.4069], ["O", 0.1835, 0.2354, 0.1232], ["O", 0.2154, 0.4861, 0.0909], ["Ti", 0.9573, 0.1355, 0.664], ["O", 0.3006, 0.7151, 0.6767], ["O", 0.0294, 0.0672, 0.8085], ["O", 0.5203, 0.4512, 0.2716], ["Ti", 0.7014, 0.1313, 0.1244], ["Tb", 0.4074, 0.3343, 0.396], ["Ti", 0.4415, 0.8124, 0.6053], ["Ti", 0.9267, 0.8843, 0.08], ["O", 0.0455, 0.0029, 0.09], ["O", 0.8451, 0.7975, 0.2035], ["Tb", 0.9454, 0.6557, 0.3007], ["O", 0.4386, 0.864, 0.7804], ["O", 0.0076, 0.5158, 0.161], ["O", 0.7172, 0.5296, 0.5577], ["O", 0.461, 0.4948, 0.5272], ["O", 0.0869, 0.0518, 0.3657], ["Ti", 0.4835, 0.1263, 0.5853], ["Ti", 0.1853, 0.7423, 0.5098], ["O", 0.9791, 0.2857, 0.1876], ["O", 0.9794, 0.612, 0.9201], ["O", 0.3826, 0.7792, 0.0006], ["O", 0.3639, 0.7717, 0.4625], ["O", 0.8296, 0.0143, 0.1601], ["O", 0.6678, 0.9028, 0.7797], ["Tb", 0.2945, 0.4374, 0.8954], ["Ti", 0.0975, 0.6114, 0.0359], ["Ti", 0.326, 0.1681, 0.0748], ["O", 0.1195, 0.7704, 0.3631], ["O", 0.0717, 0.3713, 0.901], ["O", 0.2144, 0.6336, 0.9033], ["O", 0.569, 0.717, 0.5999], ["O", 0.4089, 0.2946, 0.9792], ["O", 0.1347, 0.1626, 0.6285], ["O", 0.2131, 0.5723, 0.5029], ["O", 0.0453, 0.7088, 0.6104], ["O", 0.9014, 0.9848, 0.6252], ["O", 0.8808, 0.8514, 0.9241], ["Ti", 0.538, 0.0095, 0.8211], ["Tb", 0.6857, 0.2584, 0.8723], ["Tb", 0.0887, 0.3986, 0.5408], ["Ti", 0.1269, 0.3812, 0.1989], ["O", 0.57, 0.2443, 0.5005], ["O", 0.842, 0.2295, 0.7364], ["O", 0.2392, 0.4187, 0.6853], ["O", 0.2269, 0.1525, 0.9108], ["O", 0.7682, 0.548, 0.2695], ["O", 0.6286, 0.3845, 0.7268], ["Tb", 0.0257, 0.1825, 0.9896], ["Tb", 0.9194, 0.1439, 0.3284], ["O", 0.18, 0.9235, 0.5907], ["Tb", 0.7516, 0.3309, 0.5733], ["O", 0.8333, 0.7446, 0.7072], ["Ti", 0.5898, 0.5414, 0.6951], ["Ti", 0.3321, 0.5427, 0.624], ["O", 0.8171, 0.1774, 0.0065], ["O", 0.9309, 0.4681, 0.6806], ["O", 0.9612, 0.5235, 0.4549], ["O", 0.3313, 0.0115, 0.1256]]}, "notes_on_the_results": {"known_limit": "Against 12 measured cases on GaN and SiC, ten of this method's conduction edges were within about 0.8 eV, as often high as low. MgO's was about 3 eV too low, and that of an oxide of Al and Ti 1.5 eV too high. So a change in the barrier for electrons between insulators was no better than predicting none. Where our DFT code holds a lanthanide's 4f shell in the core, it uses pslibrary's PAW files with an added f projector. That projector was set by agreement with VASP, so a repeat in VASP isn't wholly independent. "}, "run_times": ["r²SCAN and HSE06 on the channel's crystal in our DFT code (8 atoms): 8 s on 16 vCPUs (Intel Xeon).", "melt, quench and vibrations of the glass with PET-MAD, 6 runs (98 atoms): 2,085 to 2,365 s each on 4 vCPUs (AMD EPYC).", "r²SCAN relaxation of the glass in our DFT code, 6 runs (98 atoms): 110 to 521 s each on 16 vCPUs (AMD EPYC, Intel Xeon).", "levels of the glass in our DFT code, once with HSE06 and twice with dielectric-dependent PBE0, 6 runs (98 atoms): 219 to 518 s each on 16 vCPUs (AMD EPYC, Intel Xeon).", "melt and quench of the insulator on the channel with PET-MAD, 10 runs (278 atoms): 1,041 to 1,723 s each on 16 vCPUs (AMD EPYC, Intel Xeon).", "r²SCAN relaxation of the stack in our DFT code, 10 runs (374 atoms): 182 to 368 s each on 16 vCPUs (AMD EPYC, Intel Xeon)."]}